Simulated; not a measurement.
{"film": "amorphous InGaZnO₄ (cooled at 3 K/ps)", "defect": "one added H", "method": "Plane-wave PAW DFT in VASP 6.6.1, with the potentials In_d, Ga_d_GW, Zn, O and H, at 450 eV, in a periodic amorphous cell of about 72 metal atoms, made self-consistent at the one k-point (¼, ¼, ¼). Each run begins with a rough one in PBEsol, which in a charged cell gives a BRMIX warning, as it starts from neutral atoms. Every run is a single point at a structure that r²SCAN relaxed in our DFT code, in a cell that a learned potential had quenched. A defect's structure is a minimum from a search about one site. It needn't be the lowest there, nor its charge the stable one. The cell has one defect for about 100 O, and a uniform background cancels any charge. Its O are matched to the perfect film's by the least movement, which also names any vacant site, and a distance from the defect is from the nearest of that site and its H. r²SCAN and LAK are meta-GGAs, and HSE06 is a screened hybrid. A quadrupole coupling, as NMR sees it, is C_Q = eQV_zz/h, where V_zz is the largest principal value in size of the electric field gradient at the nucleus, with the atoms at rest and no spin. η is that tensor's asymmetry, from 0 to 1, and near 1 the sign of C_Q means little. Q is 2.85783 for ²H, −25.58 for ¹⁷O, 772 for ¹¹⁵In, 107 for ⁷¹Ga and 122 for ⁶⁷Zn, in mb (Pyykkö, Mol. Phys. 116, 1328, 2018), the last good to 8%. The cores are frozen, so their polarisation is left out. The atoms described are any H, any hydroxyl's O, the nearest metal to any H on metal and, where electrons are trapped, the nearby metal or pair of metals whose spheres gain most s electrons in r²SCAN. Beside an H, those must also match the metals that hold the electrons in our DFT code. If that leaves no O or no metal, the most changed one is added, which is that within 4 Å whose 1s level the defect moves most, up or down. In, Ga and Zn count as bonded to O within 2.65, 2.35 and 2.5 Å, and to H within 2.45, 2.2 and 2.25, and H to O within 1.3. Sites with no such form, which can be most of them, give no value. Two sites that lead to one form count once, and a quantity is over those that have it in all its methods.", "film's_making": "The film is modelled by 8 cubic, periodic and stoichiometric cells of 168 atoms, with no surface and no hydrogen of their own. A learned potential cooled each from a melt, at 3 K/ps from 1,900 to 700 K, at no pressure. r²SCAN relaxed the cells to zero pressure, though a cube keeps a shear stress of about 1 GPa, and aged them: it put a vacancy (neutral, and +2) or a proton at each O, or a hydride beside each metal atom, relaxed, undid that and relaxed again, and kept any form that was over 0.04 eV lower with no O–O or metal–metal bond. A wider search can still find lower ones. A sputtered or ALD film isn't made so, and its structure may differ.", "known_errors": "Against PySCF's r²SCAN with all electrons in 11 small molecules, the gradients at In, Ga and Zn were on average 10 to 12% too small with the usual potentials, and 2 to 4% with semicore ones, which free the next s and p shells. With either they were about 4% too small at O, and 3% too large at H. In four cells of amorphous InGaZnO₄, semicore potentials raised In's by 10%, Ga's by 9% and Zn's by 4%. No value here is corrected for that. In five defects' cells with the usual potentials, a cutoff of 600 eV or four k-points moved an element's in r²SCAN by under 1% on average. No larger cell was tried, and no second code has repeated a film.", "lab_check": "Against seven measured couplings of Zn, Ga and O in crystalline oxides and hydroxides, r²SCAN's median miss was 20%, which misses our bar of 15%, LAK's 20% and HSE06's 18%. r²SCAN's were 20 to 26% too small at three Ga, 43% at the one Zn, and up to 17% too large at three O. With semicore potentials, which we tried afterwards, its median miss was 18%. We found none at In or H, or in a film.", "summary_of": "Quadrupole couplings", "density_g/cm³": 5.88, "cells": 8, "the size of ²H's C_Q at a hydroxyl's H at charge +1, in MHz": {"values": 33, "how_many_of_those_are_of_a_form_that": {"leaves a lasting rearrangement of the film": 12, "lies over another that a wider search found at its site": 5}, "mean": {"r²SCAN": 0.232, "LAK": 0.23, "HSE06": 0.233}, "standard_deviation": {"r²SCAN": 0.044, "LAK": 0.045, "HSE06": 0.044}, "least": {"r²SCAN": 0.128, "LAK": 0.123, "HSE06": 0.127}, "most": {"r²SCAN": 0.299, "LAK": 0.3, "HSE06": 0.301}, "mean_by_the_atom's_neighbours,_or_for_a_hydroxyl's_H_by_its_O's": {"In2 (3 values)": {"r²SCAN": 0.247, "LAK": 0.246, "HSE06": 0.248}, "In2Zn (5 values)": {"r²SCAN": 0.271, "LAK": 0.271, "HSE06": 0.272}, "InGa (4 values)": {"r²SCAN": 0.218, "LAK": 0.217, "HSE06": 0.219}, "InGaZn (3 values)": {"r²SCAN": 0.236, "LAK": 0.235, "HSE06": 0.237}, "InZn (3 values)": {"r²SCAN": 0.242, "LAK": 0.241, "HSE06": 0.243}, "InZn2 (4 values)": {"r²SCAN": 0.22, "LAK": 0.218, "HSE06": 0.221}}}, "the size of ²H's C_Q at a hydroxyl's H at charge −1 (with two electrons trapped on metals), in MHz": {"values": 33, "how_many_of_those_are_of_a_form_that": {"leaves a lasting rearrangement of the film": 20, "is of a sort that in HSE06 is almost never as stable as charge +1, except in Ga-rich films with no In": 33, "is shallow in r²SCAN, and may ionise in a larger cell": 16, "lies over another that a wider search found at its site": 7, "relaxes to another structure in HSE06": 1}, "mean": {"r²SCAN": 0.235, "LAK": 0.234, "HSE06": 0.237}, "standard_deviation": {"r²SCAN": 0.05, "LAK": 0.051, "HSE06": 0.05}, "least": {"r²SCAN": 0.136, "LAK": 0.13, "HSE06": 0.136}, "most": {"r²SCAN": 0.312, "LAK": 0.312, "HSE06": 0.313}, "mean_by_the_atom's_neighbours,_or_for_a_hydroxyl's_H_by_its_O's": {"GaZn (4 values)": {"r²SCAN": 0.217, "LAK": 0.215, "HSE06": 0.217}, "In2Zn (4 values)": {"r²SCAN": 0.241, "LAK": 0.239, "HSE06": 0.242}, "InGa (4 values)": {"r²SCAN": 0.27, "LAK": 0.27, "HSE06": 0.272}, "InZn (4 values)": {"r²SCAN": 0.276, "LAK": 0.276, "HSE06": 0.278}, "InZn2 (3 values)": {"r²SCAN": 0.212, "LAK": 0.209, "HSE06": 0.212}}}, "the size of ²H's C_Q at an H on metal at charge −1, in MHz": {"values": 31, "how_many_of_those_are_of_a_form_that": {"is of a sort that usually isn't the lowest at this charge": 31, "leaves a lasting rearrangement of the film": 17}, "mean": {"r²SCAN": 0.053, "LAK": 0.055, "HSE06": 0.055}, "standard_deviation": {"r²SCAN": 0.017, "LAK": 0.018, "HSE06": 0.017}, "least": {"r²SCAN": 0.027, "LAK": 0.029, "HSE06": 0.029}, "most": {"r²SCAN": 0.089, "LAK": 0.092, "HSE06": 0.091}, "mean_by_the_atom's_neighbours,_or_for_a_hydroxyl's_H_by_its_O's": {"GaZn (7 values)": {"r²SCAN": 0.067, "LAK": 0.07, "HSE06": 0.069}, "In (3 values)": {"r²SCAN": 0.055, "LAK": 0.058, "HSE06": 0.056}, "InGa (4 values)": {"r²SCAN": 0.051, "LAK": 0.053, "HSE06": 0.052}, "InZn (5 values)": {"r²SCAN": 0.056, "LAK": 0.058, "HSE06": 0.058}, "InZn2 (3 values)": {"r²SCAN": 0.034, "LAK": 0.035, "HSE06": 0.035}, "Zn2 (4 values)": {"r²SCAN": 0.046, "LAK": 0.047, "HSE06": 0.048}}}, "the size of ¹¹⁵In's C_Q at a metal with a share of the trapped electrons at charge −1 (with two electrons trapped on metals), in MHz": {"values": 33, "how_many_of_those_are_of_a_form_that": {"leaves a lasting rearrangement of the film": 19, "is of a sort that in HSE06 is almost never as stable as charge +1, except in Ga-rich films with no In": 33, "is shallow in r²SCAN, and may ionise in a larger cell": 17, "lies over another that a wider search found at its site": 7, "relaxes to another structure in HSE06": 1}, "mean": {"r²SCAN": 296, "LAK": 304, "HSE06": 316}, "standard_deviation": {"r²SCAN": 94, "LAK": 95, "HSE06": 98}, "least": {"r²SCAN": 111, "LAK": 103, "HSE06": 112}, "most": {"r²SCAN": 496, "LAK": 505, "HSE06": 526}, "mean_by_the_atom's_neighbours,_or_for_a_hydroxyl's_H_by_its_O's": {"3 O (8 values)": {"r²SCAN": 302, "LAK": 309, "HSE06": 318}, "4 O (18 values)": {"r²SCAN": 324, "LAK": 333, "HSE06": 346}, "5 O (7 values)": {"r²SCAN": 218, "LAK": 224, "HSE06": 235}}}, "the size of ¹¹⁵In's C_Q at the most changed metal within 4 Å at charge +1, in MHz": {"values": 18, "how_many_of_those_are_of_a_form_that": {"leaves a lasting rearrangement of the film": 4, "lies over another that a wider search found at its site": 4}, "mean": {"r²SCAN": 255, "LAK": 252, "HSE06": 268}, "standard_deviation": {"r²SCAN": 60, "LAK": 60, "HSE06": 63}, "least": {"r²SCAN": 139, "LAK": 138, "HSE06": 147}, "most": {"r²SCAN": 359, "LAK": 355, "HSE06": 379}, "mean_by_the_atom's_neighbours,_or_for_a_hydroxyl's_H_by_its_O's": {"5 O (9 values)": {"r²SCAN": 277, "LAK": 274, "HSE06": 293}, "6 O (9 values)": {"r²SCAN": 232, "LAK": 230, "HSE06": 244}}}, "the size of ¹¹⁵In's C_Q at the nearest metal to an H on metal at charge −1, in MHz": {"values": 8, "how_many_of_those_are_of_a_form_that": {"leaves a lasting rearrangement of the film": 7, "is of a sort that usually isn't the lowest at this charge": 8}, "mean": {"r²SCAN": 293, "LAK": 291, "HSE06": 307}, "standard_deviation": {"r²SCAN": 128, "LAK": 126, "HSE06": 133}, "least": {"r²SCAN": 102, "LAK": 102, "HSE06": 107}, "most": {"r²SCAN": 470, "LAK": 459, "HSE06": 491}, "mean_by_the_atom's_neighbours,_or_for_a_hydroxyl's_H_by_its_O's": {"4 O and 1 H (3 values)": {"r²SCAN": 273, "LAK": 270, "HSE06": 288}, "5 O and 1 H (4 values)": {"r²SCAN": 263, "LAK": 263, "HSE06": 277}}}, "the size of ¹⁷O's C_Q at a hydroxyl's O at charge +1, in MHz": {"values": 33, "how_many_of_those_are_of_a_form_that": {"leaves a lasting rearrangement of the film": 12, "lies over another that a wider search found at its site": 5}, "mean": {"r²SCAN": 5.36, "LAK": 5.54, "HSE06": 5.42}, "standard_deviation": {"r²SCAN": 1.12, "LAK": 1.03, "HSE06": 1.16}, "least": {"r²SCAN": 2.76, "LAK": 3.1, "HSE06": 2.72}, "most": {"r²SCAN": 7.41, "LAK": 7.45, "HSE06": 7.55}, "mean_by_the_atom's_neighbours,_or_for_a_hydroxyl's_H_by_its_O's": {"In2 (3 values)": {"r²SCAN": 5.97, "LAK": 6.07, "HSE06": 6.04}, "In2Zn (5 values)": {"r²SCAN": 5.63, "LAK": 5.96, "HSE06": 5.62}, "InGa (4 values)": {"r²SCAN": 5.38, "LAK": 5.43, "HSE06": 5.53}, "InGaZn (3 values)": {"r²SCAN": 5.41, "LAK": 5.69, "HSE06": 5.42}, "InZn (3 values)": {"r²SCAN": 5.41, "LAK": 5.52, "HSE06": 5.5}, "InZn2 (4 values)": {"r²SCAN": 4.71, "LAK": 5.09, "HSE06": 4.71}}}, "the size of ¹⁷O's C_Q at a hydroxyl's O at charge −1 (with two electrons trapped on metals), in MHz": {"values": 33, "how_many_of_those_are_of_a_form_that": {"leaves a lasting rearrangement of the film": 20, "is of a sort that in HSE06 is almost never as stable as charge +1, except in Ga-rich films with no In": 33, "is shallow in r²SCAN, and may ionise in a larger cell": 16, "lies over another that a wider search found at its site": 7, "relaxes to another structure in HSE06": 1}, "mean": {"r²SCAN": 5.58, "LAK": 5.75, "HSE06": 5.64}, "standard_deviation": {"r²SCAN": 1.14, "LAK": 1.12, "HSE06": 1.14}, "least": {"r²SCAN": 3.09, "LAK": 3.33, "HSE06": 3.16}, "most": {"r²SCAN": 7.65, "LAK": 7.85, "HSE06": 7.66}, "mean_by_the_atom's_neighbours,_or_for_a_hydroxyl's_H_by_its_O's": {"GaZn (4 values)": {"r²SCAN": 6.19, "LAK": 6.16, "HSE06": 6.3}, "In2Zn (4 values)": {"r²SCAN": 4.83, "LAK": 5.17, "HSE06": 4.82}, "InGa (4 values)": {"r²SCAN": 6.41, "LAK": 6.54, "HSE06": 6.49}, "InZn (4 values)": {"r²SCAN": 5.87, "LAK": 6.05, "HSE06": 5.97}, "InZn2 (3 values)": {"r²SCAN": 4.95, "LAK": 5.19, "HSE06": 4.99}}}, "the size of ¹⁷O's C_Q at the most changed O within 4 Å at charge −1, in MHz": {"values": 31, "how_many_of_those_are_of_a_form_that": {"is of a sort that usually isn't the lowest at this charge": 31, "leaves a lasting rearrangement of the film": 17}, "mean": {"r²SCAN": 3.84, "LAK": 3.61, "HSE06": 4.01}, "standard_deviation": {"r²SCAN": 1.12, "LAK": 1.05, "HSE06": 1.16}, "least": {"r²SCAN": 1.99, "LAK": 1.86, "HSE06": 2.1}, "most": {"r²SCAN": 5.96, "LAK": 5.55, "HSE06": 6.24}, "mean_by_the_atom's_neighbours,_or_for_a_hydroxyl's_H_by_its_O's": {"Ga2Zn (3 values)": {"r²SCAN": 4.33, "LAK": 4.07, "HSE06": 4.51}, "In2GaZn (5 values)": {"r²SCAN": 3.4, "LAK": 3.17, "HSE06": 3.55}, "InGa2 (5 values)": {"r²SCAN": 5.11, "LAK": 4.82, "HSE06": 5.31}, "InGaZn (3 values)": {"r²SCAN": 4.61, "LAK": 4.33, "HSE06": 4.81}, "InGaZn2 (3 values)": {"r²SCAN": 3.06, "LAK": 2.9, "HSE06": 3.19}}}, "the size of ⁶⁷Zn's C_Q at a metal with a share of the trapped electrons at charge −1 (with two electrons trapped on metals), in MHz": {"values": 6, "how_many_of_those_are_of_a_form_that": {"leaves a lasting rearrangement of the film": 4, "is of a sort that in HSE06 is almost never as stable as charge +1, except in Ga-rich films with no In": 6, "is shallow in r²SCAN, and may ionise in a larger cell": 2, "lies over another that a wider search found at its site": 1}, "mean": {"r²SCAN": 23.4, "LAK": 24.3, "HSE06": 24.6}, "standard_deviation": {"r²SCAN": 13.1, "LAK": 13.1, "HSE06": 13.1}, "least": {"r²SCAN": 7.7, "LAK": 8.5, "HSE06": 8.5}}, "the size of ⁶⁷Zn's C_Q at the most changed metal within 4 Å at charge +1, in MHz": {"values": 7, "how_many_of_those_are_of_a_form_that": {"leaves a lasting rearrangement of the film": 6}, "mean": {"r²SCAN": 25.4, "LAK": 25.9, "HSE06": 26.0}, "standard_deviation": {"r²SCAN": 8.9, "LAK": 9.1, "HSE06": 8.8}, "least": {"r²SCAN": 16.9, "LAK": 17.1, "HSE06": 17.3}, "most": {"r²SCAN": 43.7, "LAK": 44.5, "HSE06": 44.2}}, "the size of ⁶⁷Zn's C_Q at the nearest metal to an H on metal at charge −1, in MHz": {"values": 16, "how_many_of_those_are_of_a_form_that": {"leaves a lasting rearrangement of the film": 8, "is of a sort that usually isn't the lowest at this charge": 16}, "mean": {"r²SCAN": 19.9, "LAK": 20.4, "HSE06": 20.6}, "standard_deviation": {"r²SCAN": 9.9, "LAK": 10.0, "HSE06": 10.1}, "least": {"r²SCAN": 5.9, "LAK": 6.2, "HSE06": 6.0}, "most": {"r²SCAN": 36.1, "LAK": 36.5, "HSE06": 37.5}, "mean_by_the_atom's_neighbours,_or_for_a_hydroxyl's_H_by_its_O's": {"3 O and 1 H (10 values)": {"r²SCAN": 19.8, "LAK": 20.2, "HSE06": 20.4}, "4 O and 1 H (6 values)": {"r²SCAN": 20.2, "LAK": 20.7, "HSE06": 20.8}}}, "the size of ⁷¹Ga's C_Q at a metal with a share of the trapped electrons at charge −1 (with two electrons trapped on metals), in MHz": {"values": 11, "how_many_of_those_are_of_a_form_that": {"is shallow in r²SCAN, and may ionise in a larger cell": 3, "leaves a lasting rearrangement of the film": 8, "is of a sort that in HSE06 is almost never as stable as charge +1, except in Ga-rich films with no In": 11, "lies over another that a wider search found at its site": 1}, "mean": {"r²SCAN": 20.2, "LAK": 21.5, "HSE06": 21.2}, "standard_deviation": {"r²SCAN": 6.5, "LAK": 6.5, "HSE06": 6.6}, "least": {"r²SCAN": 7.3, "LAK": 8.0, "HSE06": 7.9}, "most": {"r²SCAN": 28.5, "LAK": 29.9, "HSE06": 29.2}}, "the size of ⁷¹Ga's C_Q at the most changed metal within 4 Å at charge +1, in MHz": {"values": 8, "how_many_of_those_are_of_a_form_that": {"leaves a lasting rearrangement of the film": 2, "lies over another that a wider search found at its site": 1}, "mean": {"r²SCAN": 17.6, "LAK": 17.7, "HSE06": 18.3}, "standard_deviation": {"r²SCAN": 10.0, "LAK": 10.1, "HSE06": 10.3}, "least": {"r²SCAN": 3.2, "LAK": 3.3, "HSE06": 3.4}, "most": {"r²SCAN": 33.1, "LAK": 33.8, "HSE06": 34.4}}, "the size of ⁷¹Ga's C_Q at the nearest metal to an H on metal at charge −1, in MHz": {"values": 7, "how_many_of_those_are_of_a_form_that": {"is of a sort that usually isn't the lowest at this charge": 7, "leaves a lasting rearrangement of the film": 2}, "mean": {"r²SCAN": 14.1, "LAK": 14.1, "HSE06": 14.5}, "standard_deviation": {"r²SCAN": 7.2, "LAK": 7.2, "HSE06": 7.4}, "least": {"r²SCAN": 7.1, "LAK": 7.0, "HSE06": 7.2}, "most": {"r²SCAN": 26.9, "LAK": 27.2, "HSE06": 27.9}}}